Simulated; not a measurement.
{"formula": "YPt2Zn2", "space_group": "P2_1/m", "property": "orbital make-up of the electronic states", "method": {"name": "r²SCAN, with Löwdin's projections of the states", "program": "our DFT code", "known_error": "In our tests on 61 crystals, our DFT code and VASP agreed within 0.05 eV on a centre and 1 point on a share nine times in ten, but another choice of orbitals often changes a share by 10 to 60% of itself, and typically moves a centre by 0.1 eV, or by 0.3 for an early metal's d and 0.7 for a metal's p."}, "notes": ["Our DFT code projects the states on free atoms' orbitals, made orthogonal by Löwdin's method, and our own script averages over energy, so counts and shares are approximate.", "A shell's centre is the mean energy of the middle 80% of its filled states, over all its element's atoms, and its marks are the means around their 10% and 90% points. Its count includes its share of the bonds, so a formally empty shell has one too.", "In our tests against measurement (in arXiv:1505.05245 and arXiv:2007.11150), r²SCAN put the d states of Zn and Cd 1.6 to 3.2 eV too high.", "Energies are from the Fermi level, and states are counted down to −12 eV, or −17 for Y 4d and Zn 3d. A shell may have gaps between its marks, so its centre is a mean and needn't be a level. Weight in a distant band can pull a mark far out, and the centre too.", "Densities of states are of both spins, and are converged to about 5%, except beside narrow peaks and in dips. Those at the Fermi level are averaged over about 0.1 eV, so beside a steep edge they take in its tail.", "The d shell of Y is wide enough to take in part of the neighbours' states, so its weight in the filled states and at the Fermi level can be too high.", "These states are calculated without spin–orbit coupling, which would split Pt 5d."], "caution": "Some of these results are doubtful; see the notes after them.", "values": {"filled_shells": {"Y 4d": {"electrons_per_atom": 2.2, "centre_eV": -3.0, "lower_mark_eV": -6.1, "upper_mark_eV": -0.4}, "Pt 5d": {"electrons_per_atom": 9.2, "centre_eV": -3.36, "lower_mark_eV": -5.2, "upper_mark_eV": -2.0}, "Zn 3d": {"electrons_per_atom": 10.0, "centre_eV": -7.35, "lower_mark_eV": -7.8, "upper_mark_eV": -6.7}}, "states_at_the_fermi_level_per_eV_per_atom": 0.39, "mean_states_per_eV_per_atom_in_ranges_from_the_fermi_level": {"−1.5 to 0 eV": 0.37, "−0.3 to 0 eV": 0.37, "0 to 0.3 eV": 0.39, "0 to 1.5 eV": 0.41}, "shares_at_the_fermi_level_percent": {"Y 4d": 32, "Pt 5d": 18, "Zn 3d": 1, "the rest": 49}, "states_at_the_fermi_level_per_eV_per_atom_of_its_element": {"Y 4d": 0.62, "Pt 5d": 0.18, "Zn 3d": 0.008}}, "structure": {"cell": {"a": 5.036, "b": 4.467, "c": 8.36, "beta": 101.72}, "sites": [["Y", "2e", 0.1135, 0.25, 0.2919], ["Pt", "2e", 0.1202, 0.25, 0.93], ["Pt", "2e", 0.6675, 0.25, 0.4805], ["Zn", "2e", 0.2999, 0.25, 0.6676], ["Zn", "2e", 0.6313, 0.25, 0.9761]], "relaxed_in": "r²SCAN", "starting_structure": "a calculated one from the Alexandria database"}, "ground_state": {"method": "r²SCAN", "program": "our DFT code", "energy_above_hull_meV_per_atom": 60, "magnetic_order": "none"}, "notes_on_the_results": {"notes": ["Within 1.5 eV of the Fermi level the density of states, per eV and atom and averaged over about 0.1 eV, is highest (0.53) at +0.60 eV. Within 1.5 eV of the Fermi level it is lowest (0.31) at −0.70 eV.", "The rest of the states lies in shells that aren't named, such as most elements' outer s, or in no orbital, as between the atoms. At the Fermi level it is so large that the named shells are a poor description. Most metals' empty p shells aren't projected on, so their neighbours' counts and shares take in part of that weight.", "The remaining notes are on the crystal's structure and ground state.", "The crystal's relaxation moved far from the starting structure.", "Another structure of this formula, one from OQMD in space group I4/mmm, lies 41 meV per atom below the crystal."]}, "run_times": {"this_property": ["Our DFT code, r²SCAN single point with density of states (10 atoms, 280 k-points, 1,560-point k-mesh for the density of states): 43 s on 16 vCPUs (Intel Xeon)."]}}